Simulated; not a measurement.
{"series": "Core levels of the products of the adsorption of AcOH on H-ended Si", "what_changes": "the face", "about": "These values are gathered from the members' own records, and the series may have further members that aren't given here. A pair of members is compared in the methods that have both. The methods disagree on it if two put it in opposite orders, each by more than any stated margin, and it's otherwise too close to tell if one is within that margin. Signs are counted likewise. A percentage is null where the mean size is within the margin. Agreement between methods doesn't show that they're right.", "quantities": [{"quantity": "O 1s binding energy from the clean face's vacuum level, in eV", "methods_and_checks": ["Plane-wave PAW DFT in VASP 6.6.1, as the difference of total energies with and without a core hole, corrected on a surface for the hole's periodic images. Each functional takes the same structure, which r²SCAN+rVV10 in our DFT code relaxed, mostly from a learned potential's proposal. Each element's binding energies are tied to one measured line, so the functionals' agreement on their size shows little, and it's their changes between members that test them. The runs have a frozen core, and on our test molecules r²SCAN's 2p shifts of Al, Si, P and S were on average 6 to 7% larger than all-electron PySCF's, by up to 0.6 eV, and some metals' were off by as large a share or more. A small shift whose initial- and final-state parts nearly cancel can be off by a larger one. A member with unlike atoms of an element gives the sort that its note names. Unless the quantity names an element, that atom can be of another element from one member to the next, as the one that binds comes first. Outside metals each face has its own zero, its vacuum level, so a change of binding energy between faces includes that of their potentials, and spectra wouldn't show it as it stands. Members can differ in their site and coverage, and their own records have the known errors."], "members": [{"member": "Si(100)-(2×1), with one H on each dimer atom", "note": "1s of O in C2H4O2, bonded to C, and to Si of the surface", "r²SCAN": 536.41, "HSE06": 536.35, "PBEsol": 536.48}, {"member": "Si(110), with one H on each top Si atom", "note": "1s of O in C2H5O2, bonded to C, and to Si of the surface", "r²SCAN": 536.3, "HSE06": 536.24, "PBEsol": 536.35}, {"member": "Si(111), with one H on each top Si atom", "note": "1s of O in C2H5O2, bonded to C, and to Si of the surface", "r²SCAN": 536.41, "HSE06": 536.36, "PBEsol": 536.46}], "agreement": {"margin": 0.1, "all methods": {"on_each_member's_sign": {"agree": 3, "disagree": 0}, "on_each_pair's_order": {"agree": 2, "disagree": 0, "too_close_to_tell": 1}}, "HSE06 against r²SCAN": {"on_each_member's_sign": {"agree": 3, "disagree": 0}, "on_each_pair's_order": {"agree": 2, "disagree": 0, "too_close_to_tell": 1}, "mean_difference": -0.0567, "mean_absolute_difference_as_percent_of_the_mean_size": 0.0, "mean_absolute_difference_in_changes_between_members_as_percent_of_their_mean_size": null}, "PBEsol against r²SCAN": {"on_each_member's_sign": {"agree": 3, "disagree": 0}, "on_each_pair's_order": {"agree": 2, "disagree": 0, "too_close_to_tell": 1}, "mean_difference": 0.0567, "mean_absolute_difference_as_percent_of_the_mean_size": 0.0, "mean_absolute_difference_in_changes_between_members_as_percent_of_their_mean_size": null}}}, {"quantity": "shift from free AcOH's O bonded to C, in eV", "methods_and_checks": ["Plane-wave PAW DFT in VASP 6.6.1, as the difference of total energies with and without a core hole, corrected on a surface for the hole's periodic images. Each functional takes the same structure, which r²SCAN+rVV10 in our DFT code relaxed, mostly from a learned potential's proposal. Each element's binding energies are tied to one measured line, so the functionals' agreement on their size shows little, and it's their changes between members that test them. The runs have a frozen core, and on our test molecules r²SCAN's 2p shifts of Al, Si, P and S were on average 6 to 7% larger than all-electron PySCF's, by up to 0.6 eV, and some metals' were off by as large a share or more. A small shift whose initial- and final-state parts nearly cancel can be off by a larger one. A member with unlike atoms of an element gives the sort that its note names. Unless the quantity names an element, that atom can be of another element from one member to the next, as the one that binds comes first. Outside metals each face has its own zero, its vacuum level, so a change of binding energy between faces includes that of their potentials, and spectra wouldn't show it as it stands. Members can differ in their site and coverage, and their own records have the known errors."], "members": [{"member": "Si(100)-(2×1), with one H on each dimer atom", "note": "1s of O in C2H4O2, bonded to C, and to Si of the surface; counted from free AcOH's O bonded to C", "HSE06": -1.85}, {"member": "Si(110), with one H on each top Si atom", "note": "1s of O in C2H5O2, bonded to C, and to Si of the surface; counted from free AcOH's O bonded to C", "HSE06": -1.95, "PBEsol": -1.91}, {"member": "Si(111), with one H on each top Si atom", "note": "1s of O in C2H5O2, bonded to C, and to Si of the surface; counted from free AcOH's O bonded to C", "HSE06": -1.84, "PBEsol": -1.8}]}, {"quantity": "C 1s binding energy from the clean face's vacuum level, in eV", "methods_and_checks": ["Plane-wave PAW DFT in VASP 6.6.1, as the difference of total energies with and without a core hole, corrected on a surface for the hole's periodic images. Each functional takes the same structure, which r²SCAN+rVV10 in our DFT code relaxed, mostly from a learned potential's proposal. Each element's binding energies are tied to one measured line, so the functionals' agreement on their size shows little, and it's their changes between members that test them. The runs have a frozen core, and on our test molecules r²SCAN's 2p shifts of Al, Si, P and S were on average 6 to 7% larger than all-electron PySCF's, by up to 0.6 eV, and some metals' were off by as large a share or more. A small shift whose initial- and final-state parts nearly cancel can be off by a larger one. A member with unlike atoms of an element gives the sort that its note names. Unless the quantity names an element, that atom can be of another element from one member to the next, as the one that binds comes first. Outside metals each face has its own zero, its vacuum level, so a change of binding energy between faces includes that of their potentials, and spectra wouldn't show it as it stands. Members can differ in their site and coverage, and their own records have the known errors."], "members": [{"member": "Si(100)-(2×1), with one H on each dimer atom", "note": "1s of C in C2H4O2, bonded to 2 O and C, and to Si of the surface", "r²SCAN": 291.98, "HSE06": 292.06, "PBEsol": 292.0}, {"member": "Si(110), with one H on each top Si atom", "note": "1s of C in C2H5O2, bonded to H, 2 O and C", "r²SCAN": 292.61, "HSE06": 292.67, "PBEsol": 292.54}, {"member": "Si(111), with one H on each top Si atom", "note": "1s of C in C2H5O2, bonded to H, 2 O and C", "r²SCAN": 292.65, "HSE06": 292.71, "PBEsol": 292.57}], "agreement": {"margin": 0.1, "all methods": {"on_each_member's_sign": {"agree": 3, "disagree": 0}, "on_each_pair's_order": {"agree": 2, "disagree": 0, "too_close_to_tell": 1}}, "HSE06 against r²SCAN": {"on_each_member's_sign": {"agree": 3, "disagree": 0}, "on_each_pair's_order": {"agree": 2, "disagree": 0, "too_close_to_tell": 1}, "mean_difference": 0.0667, "mean_absolute_difference_as_percent_of_the_mean_size": 0.0, "mean_absolute_difference_in_changes_between_members_as_percent_of_their_mean_size": 3.0}, "PBEsol against r²SCAN": {"on_each_member's_sign": {"agree": 3, "disagree": 0}, "on_each_pair's_order": {"agree": 2, "disagree": 0, "too_close_to_tell": 1}, "mean_difference": -0.0433, "mean_absolute_difference_as_percent_of_the_mean_size": 0.0, "mean_absolute_difference_in_changes_between_members_as_percent_of_their_mean_size": 14.9}}}, {"quantity": "shift from free AcOH's C bonded to 2 O and C, in eV", "methods_and_checks": ["Plane-wave PAW DFT in VASP 6.6.1, as the difference of total energies with and without a core hole, corrected on a surface for the hole's periodic images. Each functional takes the same structure, which r²SCAN+rVV10 in our DFT code relaxed, mostly from a learned potential's proposal. Each element's binding energies are tied to one measured line, so the functionals' agreement on their size shows little, and it's their changes between members that test them. The runs have a frozen core, and on our test molecules r²SCAN's 2p shifts of Al, Si, P and S were on average 6 to 7% larger than all-electron PySCF's, by up to 0.6 eV, and some metals' were off by as large a share or more. A small shift whose initial- and final-state parts nearly cancel can be off by a larger one. A member with unlike atoms of an element gives the sort that its note names. Unless the quantity names an element, that atom can be of another element from one member to the next, as the one that binds comes first. Outside metals each face has its own zero, its vacuum level, so a change of binding energy between faces includes that of their potentials, and spectra wouldn't show it as it stands. Members can differ in their site and coverage, and their own records have the known errors."], "members": [{"member": "Si(100)-(2×1), with one H on each dimer atom", "note": "1s of C in C2H4O2, bonded to 2 O and C, and to Si of the surface; counted from free AcOH's C bonded to 2 O and C", "r²SCAN": -3.28, "HSE06": -3.42, "PBEsol": -3.16}, {"member": "Si(110), with one H on each top Si atom", "note": "1s of C in C2H5O2, bonded to H, 2 O and C; counted from free AcOH's C bonded to 2 O and C", "r²SCAN": -2.64, "HSE06": -2.81, "PBEsol": -2.62}, {"member": "Si(111), with one H on each top Si atom", "note": "1s of C in C2H5O2, bonded to H, 2 O and C; counted from free AcOH's C bonded to 2 O and C", "r²SCAN": -2.61, "HSE06": -2.77, "PBEsol": -2.59}], "agreement": {"margin": 0.1, "all methods": {"on_each_member's_sign": {"agree": 3, "disagree": 0}, "on_each_pair's_order": {"agree": 2, "disagree": 0, "too_close_to_tell": 1}}, "HSE06 against r²SCAN": {"on_each_member's_sign": {"agree": 3, "disagree": 0}, "on_each_pair's_order": {"agree": 2, "disagree": 0, "too_close_to_tell": 1}, "mean_difference": -0.157, "mean_absolute_difference_as_percent_of_the_mean_size": 5.5, "mean_absolute_difference_in_changes_between_members_as_percent_of_their_mean_size": 4.5}, "PBEsol against r²SCAN": {"on_each_member's_sign": {"agree": 3, "disagree": 0}, "on_each_pair's_order": {"agree": 2, "disagree": 0, "too_close_to_tell": 1}, "mean_difference": 0.0533, "mean_absolute_difference_as_percent_of_the_mean_size": 1.9, "mean_absolute_difference_in_changes_between_members_as_percent_of_their_mean_size": 14.9}}}, {"quantity": "shift from free AcOH's O bonded to H and C, in eV", "methods_and_checks": ["Plane-wave PAW DFT in VASP 6.6.1, as the difference of total energies with and without a core hole, corrected on a surface for the hole's periodic images. Each functional takes the same structure, which r²SCAN+rVV10 in our DFT code relaxed, mostly from a learned potential's proposal. Each element's binding energies are tied to one measured line, so the functionals' agreement on their size shows little, and it's their changes between members that test them. The runs have a frozen core, and on our test molecules r²SCAN's 2p shifts of Al, Si, P and S were on average 6 to 7% larger than all-electron PySCF's, by up to 0.6 eV, and some metals' were off by as large a share or more. A small shift whose initial- and final-state parts nearly cancel can be off by a larger one. A member with unlike atoms of an element gives the sort that its note names. Unless the quantity names an element, that atom can be of another element from one member to the next, as the one that binds comes first. Outside metals each face has its own zero, its vacuum level, so a change of binding energy between faces includes that of their potentials, and spectra wouldn't show it as it stands. Members can differ in their site and coverage, and their own records have the known errors."], "members": [{"member": "Si(100)-(2×1), with one H on each dimer atom", "note": "1s of O in C2H4O2, bonded to H and C; counted from free AcOH's O bonded to H and C", "r²SCAN": -2.53, "HSE06": -2.58, "PBEsol": -2.52}, {"member": "Si(110), with one H on each top Si atom", "note": "1s of O in C2H5O2, bonded to H and C; counted from free AcOH's O bonded to H and C", "r²SCAN": -2.54, "HSE06": -2.57, "PBEsol": -2.55}, {"member": "Si(111), with one H on each top Si atom", "note": "1s of O in C2H5O2, bonded to H and C; counted from free AcOH's O bonded to H and C", "r²SCAN": -2.41, "HSE06": -2.45, "PBEsol": -2.43}], "agreement": {"margin": 0.1, "all methods": {"on_each_member's_sign": {"agree": 3, "disagree": 0}, "on_each_pair's_order": {"agree": 1, "disagree": 0, "too_close_to_tell": 2}}, "HSE06 against r²SCAN": {"on_each_member's_sign": {"agree": 3, "disagree": 0}, "on_each_pair's_order": {"agree": 2, "disagree": 0, "too_close_to_tell": 1}, "mean_difference": -0.04, "mean_absolute_difference_as_percent_of_the_mean_size": 1.6, "mean_absolute_difference_in_changes_between_members_as_percent_of_their_mean_size": null}, "PBEsol against r²SCAN": {"on_each_member's_sign": {"agree": 3, "disagree": 0}, "on_each_pair's_order": {"agree": 1, "disagree": 0, "too_close_to_tell": 2}, "mean_difference": -0.00667, "mean_absolute_difference_as_percent_of_the_mean_size": 0.5, "mean_absolute_difference_in_changes_between_members_as_percent_of_their_mean_size": null}}}, {"quantity": "shift from free AcOH's C bonded to 3 H and C, in eV", "methods_and_checks": ["Plane-wave PAW DFT in VASP 6.6.1, as the difference of total energies with and without a core hole, corrected on a surface for the hole's periodic images. Each functional takes the same structure, which r²SCAN+rVV10 in our DFT code relaxed, mostly from a learned potential's proposal. Each element's binding energies are tied to one measured line, so the functionals' agreement on their size shows little, and it's their changes between members that test them. The runs have a frozen core, and on our test molecules r²SCAN's 2p shifts of Al, Si, P and S were on average 6 to 7% larger than all-electron PySCF's, by up to 0.6 eV, and some metals' were off by as large a share or more. A small shift whose initial- and final-state parts nearly cancel can be off by a larger one. A member with unlike atoms of an element gives the sort that its note names. Unless the quantity names an element, that atom can be of another element from one member to the next, as the one that binds comes first. Outside metals each face has its own zero, its vacuum level, so a change of binding energy between faces includes that of their potentials, and spectra wouldn't show it as it stands. Members can differ in their site and coverage, and their own records have the known errors."], "members": [{"member": "Si(100)-(2×1), with one H on each dimer atom", "note": "1s of C in C2H4O2, bonded to 3 H and C; counted from free AcOH's C bonded to 3 H and C", "r²SCAN": -1.88, "HSE06": -1.92, "PBEsol": -1.87}, {"member": "Si(110), with one H on each top Si atom", "note": "1s of C in C2H5O2, bonded to 3 H and C; counted from free AcOH's C bonded to 3 H and C", "HSE06": -1.83, "PBEsol": -1.79}, {"member": "Si(111), with one H on each top Si atom", "note": "1s of C in C2H5O2, bonded to 3 H and C; counted from free AcOH's C bonded to 3 H and C", "r²SCAN": -1.53, "HSE06": -1.56, "PBEsol": -1.53}]}, {"quantity": "shift from the substrate's own line, of a surface atom that the species has changed, in eV", "methods_and_checks": ["Plane-wave PAW DFT in VASP 6.6.1, as the difference of total energies with and without a core hole, corrected on a surface for the hole's periodic images. Each functional takes the same structure, which r²SCAN+rVV10 in our DFT code relaxed, mostly from a learned potential's proposal. Each element's binding energies are tied to one measured line, so the functionals' agreement on their size shows little, and it's their changes between members that test them. The runs have a frozen core, and on our test molecules r²SCAN's 2p shifts of Al, Si, P and S were on average 6 to 7% larger than all-electron PySCF's, by up to 0.6 eV, and some metals' were off by as large a share or more. A small shift whose initial- and final-state parts nearly cancel can be off by a larger one. A member with unlike atoms of an element gives the sort that its note names. Unless the quantity names an element, that atom can be of another element from one member to the next, as the one that binds comes first. Outside metals each face has its own zero, its vacuum level, so a change of binding energy between faces includes that of their potentials, and spectra wouldn't show it as it stands. Members can differ in their site and coverage, and their own records have the known errors."], "members": [{"member": "Si(100)-(2×1), with one H on each dimer atom", "note": "2p3/2 of surface Si bonded to H and 2 Si, and to O of the species", "r²SCAN": 1.15, "HSE06": 1.13, "PBEsol": 1.01}, {"member": "Si(110), with one H on each top Si atom", "note": "2p3/2 of surface Si bonded to 3 Si, and to O of the species", "r²SCAN": 0.8, "HSE06": 0.79, "PBEsol": 0.72}, {"member": "Si(111), with one H on each top Si atom", "note": "2p3/2 of surface Si bonded to 3 Si, and to O of the species", "r²SCAN": 0.78, "HSE06": 0.79, "PBEsol": 0.69}], "agreement": {"margin": 0.1, "all methods": {"on_each_member's_sign": {"agree": 3, "disagree": 0}, "on_each_pair's_order": {"agree": 2, "disagree": 0, "too_close_to_tell": 1}}, "HSE06 against r²SCAN": {"on_each_member's_sign": {"agree": 3, "disagree": 0}, "on_each_pair's_order": {"agree": 2, "disagree": 0, "too_close_to_tell": 1}, "mean_difference": -0.00667, "mean_absolute_difference_as_percent_of_the_mean_size": 1.5, "mean_absolute_difference_in_changes_between_members_as_percent_of_their_mean_size": 8.1}, "PBEsol against r²SCAN": {"on_each_member's_sign": {"agree": 3, "disagree": 0}, "on_each_pair's_order": {"agree": 2, "disagree": 0, "too_close_to_tell": 1}, "mean_difference": -0.103, "mean_absolute_difference_as_percent_of_the_mean_size": 11.4, "mean_absolute_difference_in_changes_between_members_as_percent_of_their_mean_size": 16.2}}}]}